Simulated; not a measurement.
{"title": "On bare wurtzite ZnO(10-10), one Zn atom takes 2 Cl and then 1 en", "sort": "ligand addition", "process": "A model of a step in thermal atomic layer etching. Materials and reagents are varied systematically, so this pair needn't be a known or workable etch.", "surface": "bare wurtzite ZnO(10-10). The reacting atom is one of the top Zn atoms, chosen for its low coordination. It starts with 3 O as neighbours.", "notation": "Each energy is that of its equation's right side less the left, so it's negative where energy is released. What isn't in square brackets is a gas. en is ethylenediamine.", "series": [{"series": "On oxides, a metal atom takes 2 Cl and then 1 en", "what_changes": "the surface", "here": "bare wurtzite ZnO(10-10)"}, {"series": "On bare wurtzite ZnO(10-10), one Zn atom takes 2 Cl and then 1 of a neutral base", "what_changes": "the ligand", "here": "en"}], "method": {"slab": "The slab was cut from the bulk crystal, with 4 bilayers, of which the lowest 2 are held. Its back is bare and relaxed. For this record DFT relaxed all but the 64 held atoms of the slab's 128 (Zn₆₄O₆₄), in a periodic cell of 12.23 by 12.23 Å at 116° (1.34 nm²) that is 30 Å high.", "dft": "Plane-wave PAW DFT in our DFT code, with a cutoff of 570 eV (around which the plane waves fade out), the Γ point alone, Gaussian smearing of 0.02 eV and a dipole correction. Each gas is one molecule in a box, at the same cutoff. Structures were converged on r²SCAN+rVV10's own forces, to 0.03 eV/Å unless a doubt says otherwise, by our optimiser, in which a learned potential only chooses the next point. Each energy is then a single point with a search for lower electronic states, magnetic ones included. The values in HSE06-D3(BJ), rev-vdW-DF2, RPBE and ωB97M-V are such single points on r²SCAN+rVV10's structures, and not those methods' own minima or saddles. RPBE has no dispersion term, so can put a state that dispersion binds, as it does a large adsorbed molecule, far too high.", "search": "Each changed surface was searched with the potential PET-MAD-S 1.6, learned from r²SCAN without spin, with D3(BJ) added, in 480 to 864 relaxations from random starts, short hot dynamics, ligands placed anew, hops of anions and hops of protons. Only forms in which every ligand is whole and bonded to the reacting atom, and no other metal atom has moved by over 1.6 Å, were counted. Those counts include a deeper search, from new starts and with more moves of anions, for the surface with 2 Cl on its Zn atom and 2 H on its O atoms, the surface with 2 Cl and 1 en on its Zn atom and 2 H on its O atoms and the surface without its Zn atom and with 2 H in its place. Some of its starts had the Cl and OH where other ligands' searches had put them. The vacancy was also searched without the limit on moves, which gained 0.1 eV at most. Molecules' shapes and spins were searched with the learned potential OrbMol-v2. DFT relaxed the lowest one or few of each, and its own lowest is given. A lower form may exist.", "crystal": "The bulk crystal is ZnO in the space group P6_3mc, relaxed in r²SCAN+rVV10, with a 7×7×4 mesh of k-points."}, "known_errors": ["This sort of step hasn't been checked against measurements on surfaces.", "A search with twice the effort and another seed led DFT to a form of one of the changed surfaces over 0.1 eV lower in 11 of 46 repeated cases (by up to 1.33 eV). Those repeats were made without any deeper search. On halides, slabs with 1.5 to 2.1 times the atoms changed 12 cases' energies by 0.076 eV on average (2.1% of their mean size), and by at most 0.22. VASP, on the same structures and where it found the same total moments, changed 26 cases' energies by 0.035 eV on average (1.3% of their mean size), and by at most 0.18. A finer k-mesh changed 24 cases' energies by 0.007 eV on average (0.2% of their mean size), and by at most 0.08.", "With two or more ligands on the atom, one search alone can miss a far lower form. ", "Molecules and crystals passed our check of the changes between like cases, against measured or tabulated enthalpies, which include the vibrations that these energies lack. r²SCAN+rVV10's mean errors, with their shares of the enthalpies' mean size, were 0.17 eV (5%) for 19 sublimations of halides, 0.10 eV (9%) for 13 gaseous dimers and adducts, 0.31 eV (33%) for 9 gas reactions that each exchange two to four F for Cl (half of it from InF₃ alone) and 0.33 eV (35%) for 4 reactions that form gaseous acetylacetonates. In the first two groups its values mostly lie above the enthalpies. On r²SCAN+rVV10's structures the four shares were 4, 8, 50 and 52% in HSE06-D3(BJ); 11, 10, 39 and 46% in rev-vdW-DF2; 43, 42, 41 and 53% in RPBE; 4, 5, 35 and 24% in ωB97M-V.", "Energies are electronic ones, extrapolated to no smearing, with no zero-point, thermal or entropy terms and no spin–orbit coupling. They hold for this slab and coverage, and the slab's size wasn't varied for this case.", "These are differences between minima. No barrier was calculated, nor any decomposition of the ligands, and each gas is the one written molecule, though some would condense or form larger ones."], "values": [{"quantity": "energy to take up the last ligand", "definition": "[the surface with 2 Cl on its Zn atom and 2 H on its O atoms] + en → [the surface with 2 Cl and 1 en on its Zn atom and 2 H on its O atoms]", "eV": {"r²SCAN+rVV10": -2.33, "HSE06-D3(BJ)": -2.34, "rev-vdW-DF2": -2.22, "RPBE": -1.41, "ωB97M-V": -2.28}, "agreement": "The 4 methods with dispersion agree on the sign, and span 0.12 eV, or 5% of r²SCAN+rVV10's value. RPBE, without dispersion, has the same sign as r²SCAN+rVV10."}, {"quantity": "energy for the atom to leave with its ligands", "definition": "[the surface with 2 Cl and 1 en on its Zn atom and 2 H on its O atoms] → [the surface without its Zn atom and with 2 H in its place] + ZnCl₂(en)", "eV": {"r²SCAN+rVV10": 3.65, "HSE06-D3(BJ)": 3.74, "rev-vdW-DF2": 3.23, "RPBE": 1.76, "ωB97M-V": 3.64}, "agreement": "The 4 methods with dispersion agree on the sign, and span 0.51 eV, or 14% of r²SCAN+rVV10's value. RPBE, without dispersion, has the same sign as r²SCAN+rVV10."}, {"quantity": "energy of the whole removal from this site", "definition": "[the starting surface] + 2 HCl + en → [the surface without its Zn atom and with 2 H in its place] + ZnCl₂(en)", "eV": {"r²SCAN+rVV10": -2.92, "HSE06-D3(BJ)": -2.87, "rev-vdW-DF2": -2.76, "RPBE": -2.7, "ωB97M-V": -2.95}, "agreement": "The 4 methods with dispersion agree on the sign, and span 0.19 eV, or 7% of r²SCAN+rVV10's value. RPBE, without dispersion, has the same sign as r²SCAN+rVV10."}, {"quantity": "energy of the whole removal from the bulk crystal", "definition": "[one Zn atom's share of the bulk crystal] + 2 HCl + en → ZnCl₂(en) + H₂O", "eV": {"r²SCAN+rVV10": -1.67, "HSE06-D3(BJ)": -1.71, "rev-vdW-DF2": -1.66, "RPBE": -1.95, "ωB97M-V": -1.69}, "agreement": "The 4 methods with dispersion agree on the sign, and span 0.05 eV, or 3% of r²SCAN+rVV10's value. RPBE, without dispersion, has the same sign as r²SCAN+rVV10."}], "notes": ["With 2 Cl, a ligand is mainly bonded to a neighbouring Zn atom.", "In the search for the surface with 2 Cl and 1 en on its Zn atom and 2 H on its O atoms, the learned potential met a form 0.80 eV below its own lowest, in which a ligand was no longer bonded to the reacting atom, and which DFT didn't calculate. That form was passed over, so the state may be metastable.", "With 2 Cl and 1 en, the Zn atom has moved 6.9 Å from its site, and is already partly removed."], "states": {"about": "All of these are r²SCAN+rVV10's, unless a key names another method. An atom's number is its place in the cell, and a bonded neighbour is any atom within about 1.3 times the sum of the covalent radii. A slab's gap and edges are those of the whole thin slab at its k-points, surface states and underside included, so they aren't the material's own. Where a molecule has no bound empty level, its LUMO is a state of its box. The dipole is the whole cell's, and is positive where its positive end is on top. Numbers differ from state to state. Positions are those of the reacting atom, its ligands and their bonded neighbours, or of the atoms around a vacancy, with the vacuum along +z.", "each": [{"state": "the starting surface", "formula": "Zn₆₄O₆₄", "bonded_neighbours_Å": {"Zn115": "O123 1.84, O107 1.91, O110 1.91"}, "bonds_that_tie_it_to_the_surface_Å": {"Zn115": [1.84, 1.91, 1.91]}, "bader_charges_e": {"Zn115": 1.25}, "gap_eV": {"r²SCAN+rVV10": 1.26, "HSE06-D3(BJ)": 2.55}, "band_edges_from_the_vacuum_eV": {"r²SCAN+rVV10": {"highest_filled": -5.91, "lowest_empty": -4.65}, "HSE06-D3(BJ)": {"highest_filled": -6.72, "lowest_empty": -4.17}}, "dipole_e_Å": -0.02, "positions_Å": "O107 -3.77 9.94 14.35; O110 -5.47 7.20 14.35; Zn115 -3.92 8.13 14.97; O123 -2.39 7.18 15.32"}, {"state": "the surface with 2 Cl on its Zn atom and 2 H on its O atoms", "formula": "Zn₆₄H₂O₆₄Cl₂", "other_starts_relaxed_by_dft_lie_higher_by_eV": [0.0, 0.19, 0.19], "bonded_neighbours_Å": {"Zn115": "O110 1.98, O107 2.01, O123 2.13, Cl131 2.35, Cl129 2.73", "H130": "O123 0.97", "H132": "O126 0.97"}, "bonds_that_tie_it_to_the_surface_Å": {"Zn115": [1.98, 2.01, 2.13]}, "ligands'_bonds_to_metal_atoms_Å": ["Cl: Cl129–Zn115 2.73, Cl129–Zn118 2.23", "Cl: Cl131–Zn115 2.35, Cl131–Zn116 2.36"], "rise_from_its_starting_place_Å": 0.56, "bader_charges_e": {"Zn115": 1.3, "Cl129": -0.65, "Cl131": -0.62, "sum over the ligands": -1.27}, "gap_eV": {"r²SCAN+rVV10": 1.3, "HSE06-D3(BJ)": 2.59}, "dipole_e_Å": -0.31}, {"state": "the surface with 2 Cl and 1 en on its Zn atom and 2 H on its O atoms", "formula": "Zn₆₄C₂H₁₀N₂O₆₄Cl₂", "other_starts_relaxed_by_dft_lie_higher_by_eV": [0.13, 0.24, 0.26, 0.26, 0.81, 0.91, 0.92, 0.96], "bonded_neighbours_Å": {"Zn115": "O125 1.92, N132 2.04, Cl131 2.29, Cl129 2.32", "H130": "O128 0.96", "H144": "O123 0.97"}, "bonds_that_tie_it_to_the_surface_Å": {"Zn115": [1.92]}, "ligands'_bonds_to_metal_atoms_Å": ["Cl: Cl129–Zn115 2.32, Cl129–Zn120 2.35", "Cl: Cl131–Zn115 2.29, Cl131–Zn117 2.50", "en: N132–Zn115 2.04, N135–Zn118 2.08"], "rise_from_its_starting_place_Å": 2.15, "bader_charges_e": {"Zn115": 1.21, "Cl129": -0.65, "Cl131": -0.65, "N132": -1.15, "N135": -1.12, "sum over the ligands": -1.09}, "gap_eV": {"r²SCAN+rVV10": 1.3, "HSE06-D3(BJ)": 2.59}, "band_edges_from_the_vacuum_eV": {"r²SCAN+rVV10": {"highest_filled": -4.72, "lowest_empty": -3.42}, "HSE06-D3(BJ)": {"highest_filled": -5.56, "lowest_empty": -2.96}}, "dipole_e_Å": 0.87, "positions_Å": "Zn115 -5.56 1.81 17.12; Zn117 -7.50 2.66 15.17; Zn118 -5.69 5.48 15.24; Zn120 -3.15 0.06 15.28; O123 -2.50 7.27 15.27; O125 -5.76 1.73 15.21; O128 -1.45 -1.00 15.31; Cl129 -3.86 0.28 17.51; H130 -1.17 -1.15 16.22; Cl131 -7.82 1.85 17.51; N132 -4.75 3.54 17.84; C133 -5.47 4.46 18.75; C134 -6.72 5.10 18.16; N135 -6.43 6.07 17.09; H136 -4.42 4.02 16.95; H137 -3.89 3.24 18.30; H138 -5.78 3.89 19.63; H139 -4.79 5.24 19.09; H140 -7.24 5.59 18.99; H141 -7.39 4.34 17.76; H142 -7.30 6.52 16.76; H143 -5.82 6.81 17.43; H144 -3.30 7.80 15.13"}, {"state": "en", "formula": "C₂H₈N₂", "other_starts_relaxed_by_dft_lie_higher_by_eV": [0.15], "bader_charges_e": {"N4": -1.04}}, {"state": "the surface without its Zn atom and with 2 H in its place", "formula": "Zn₆₃H₂O₆₄", "other_starts_relaxed_by_dft_lie_higher_by_eV": [0.09, 0.2], "bonded_neighbours_Å": {"H128": "O122 0.96", "H129": "O110 0.98", "O107": "Zn115 1.88, Zn104 1.93, Zn83 1.93", "O110": "H129 0.98, Zn117 1.96, Zn103 2.04, Zn86 2.06", "O122": "H128 0.96, Zn102 1.93, Zn99 1.94"}, "gap_eV": {"r²SCAN+rVV10": 1.29, "HSE06-D3(BJ)": 2.58}, "dipole_e_Å": 0.09, "positions_Å": "O107 -3.80 9.80 14.37; O110 -5.43 7.28 14.33; O122 -2.07 6.98 15.39; H128 -2.56 7.30 16.15; H129 -4.73 7.89 14.66"}, {"state": "ZnCl₂(en)", "formula": "ZnC₂H₈N₂Cl₂", "bonded_neighbours_Å": {"Zn1": "N7 2.14, N4 2.14, Cl3 2.17, Cl2 2.17"}, "bader_charges_e": {"Zn1": 1.16, "Cl2": -0.69, "Cl3": -0.69, "N4": -1.08, "N7": -1.08}, "homo_lumo_gap_eV": {"r²SCAN+rVV10": 5.56, "HSE06-D3(BJ)": 5.97}, "positions_Å": "Zn1 7.99 8.09 8.19; Cl2 6.81 8.56 6.44; Cl3 8.67 6.38 9.33; N4 9.70 9.36 8.05; C5 9.66 10.25 9.23; C6 8.22 10.71 9.46; N7 7.36 9.53 9.65; H8 10.56 8.82 8.03; H9 9.64 9.89 7.19; H10 10.31 11.13 9.12; H11 10.00 9.68 10.09; H12 7.86 11.23 8.57; H13 8.18 11.40 10.30; H14 7.48 9.13 10.57; H15 6.39 9.75 9.52"}, {"state": "HCl", "formula": "HCl", "bonded_neighbours_Å": {"H1": "Cl2 1.28"}, "bader_charges_e": {"H1": 0.29, "Cl2": -0.29}}, {"state": "H₂O", "formula": "H₂O", "bonded_neighbours_Å": {"H1": "O2 0.96"}, "bader_charges_e": {"H1": 0.57, "O2": -1.14}}]}, "run_times": ["r²SCAN+rVV10 relaxation in our DFT code, with the learned potential PET-MAD choosing the steps, 20 runs (128 to 144 atoms): 30 to 327 s each on 16 vCPUs (AMD EPYC, Intel Xeon, Intel Xeon Platinum 8259CL).", "r²SCAN+rVV10 single point in our DFT code, with a search for lower electronic states, 20 runs (128 to 144 atoms): 63 to 224 s each on 16 vCPUs (AMD EPYC, AMD EPYC 9755, Intel Xeon).", "search for low forms with the learned potential PET-MAD and D3(BJ), 19 runs (129 to 156 atoms): 736 to 4,047 s each on 16 vCPUs (AMD EPYC, Intel Xeon).", "search for low forms with the learned potential PET-MAD and D3(BJ), 3 runs (128 to 129 atoms): 1,437 to 2,413 s each on 32 vCPUs (AMD EPYC).", "rev-vdW-DF2 single point in our DFT code, with a search for lower electronic states, 5 runs (128 to 144 atoms): 40 to 143 s each on 16 vCPUs (AMD EPYC, AMD EPYC 9755).", "RPBE single point in our DFT code, with a search for lower electronic states, 5 runs (128 to 144 atoms): 31 to 96 s each on 16 vCPUs (AMD EPYC, AMD EPYC 9755).", "HSE06-D3(BJ) single point in our DFT code, with a search for lower electronic states, 3 runs (128 to 132 atoms): 13 to 17 s each on one H200.", "ωB97M-V single point in our DFT code, with a search for lower electronic states, 2 runs (128 to 144 atoms): 30 to 36 s each on one H100.", "ωB97M-V single point in our DFT code, with a search for lower electronic states, 3 runs (129 to 132 atoms): 30 to 36 s each on one H200.", "HSE06-D3(BJ) single point in our DFT code, with a search for lower electronic states, 2 runs (129 to 144 atoms): 19 to 26 s each on one H100.", "search for a molecule's low forms with the learned potential OrbMol-v2, 4 runs (2 to 15 atoms): 8 to 31 s each on 8 vCPUs (AMD EPYC).", "r²SCAN+rVV10 relaxation of a molecule in our DFT code, with the learned potential OrbMol-v2 choosing the steps, 5 runs (2 to 15 atoms): 13 to 25 s each on 16 vCPUs (AMD EPYC).", "r²SCAN+rVV10 single point of a molecule in our DFT code, with a search for lower electronic states, 5 runs (2 to 15 atoms): 32 to 58 s each on 8 vCPUs (AMD EPYC).", "rev-vdW-DF2 single point of a molecule in our DFT code, with a search for lower electronic states, 4 runs (2 to 15 atoms): 18 to 42 s each on 8 vCPUs (AMD EPYC).", "RPBE single point of a molecule in our DFT code, with a search for lower electronic states, 4 runs (2 to 15 atoms): 9 to 24 s each on 8 vCPUs (AMD EPYC).", "HSE06-D3(BJ) single point of a molecule in our DFT code, with a search for lower electronic states, 3 runs (2 to 12 atoms): 17 to 32 s each on 8 vCPUs (AMD EPYC).", "ωB97M-V single point of a molecule in our DFT code, with a search for lower electronic states, 3 runs (2 to 12 atoms): 60 to 86 s each on 8 vCPUs (AMD EPYC).", "HSE06-D3(BJ) single point of a molecule in our DFT code, with a search for lower electronic states (15 atoms): 15 s on one H200.", "ωB97M-V single point of a molecule in our DFT code, with a search for lower electronic states (15 atoms): 21 s on one H200.", "r²SCAN+rVV10 single point of the bulk crystal in our DFT code, with a search for lower electronic states (4 atoms): 4 s on 16 vCPUs (AMD EPYC).", "rev-vdW-DF2 single point of the bulk crystal in our DFT code, with a search for lower electronic states (4 atoms): 4 s on 16 vCPUs (AMD EPYC).", "RPBE single point of the bulk crystal in our DFT code, with a search for lower electronic states (4 atoms): 4 s on 16 vCPUs (AMD EPYC).", "HSE06-D3(BJ) single point of the bulk crystal in our DFT code, with a search for lower electronic states (4 atoms): 14 s on one H200.", "ωB97M-V single point of the bulk crystal in our DFT code, with a search for lower electronic states (4 atoms): 14 s on one H100."]}